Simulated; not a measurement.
{"formula": "LaNi3CuZn", "space_group": "P2/m", "property": "plasma frequency and Fermi velocity", "method": {"name": "r²SCAN", "program": "The DFT code and BoltzTraP2 26.3.1", "known_error": "In our tests on 28 metals, its plasma frequencies missed the measured ones by 13% in the median and were mostly too high, most of all in the magnets Fe and FeSn, at 1.7 and 2.6 times the measured."}, "notes": ["BoltzTraP2 interpolated the bands from 4824 irreducible k-points. The sums over the Fermi surface are at 300 K, without spin–orbit coupling. The plasma frequency is Drude's, unscreened. All electrons are taken to have one mean free path λ, which isn't calculated. Correlations that make electrons heavier are left out."], "structure": {"cell": {"a": 4.981, "b": 4.047, "c": 5.048, "beta": 119.41}, "sites": [["La", "1a", 0, 0, 0], ["Ni", "1h", 0.5, 0.5, 0.5], ["Ni", "2m", 0.3423, 0, 0.6613], ["Cu", "1e", 0.5, 0.5, 0], ["Zn", "1f", 0, 0.5, 0.5]], "relaxed_in": "r²SCAN", "starting_structure": "a calculated one, made by putting other elements into a structure from the Materials Project or the Crystallography Open Database and relaxing it with the learned potential PET-OMat"}, "values": {"plasma_frequency_eV": 3.17, "rms_fermi_velocity_1e5_m_per_s": 4.12, "resistivity_times_mean_free_path_1e-16_ohm_m2": 21.8, "lowest_plasma_frequency_eV": 2.62, "highest_plasma_frequency_eV": 3.48, "resistivity_times_mean_free_path_along_best_axis_1e-16_ohm_m2": 18.2, "resistivity_times_mean_free_path_along_worst_axis_1e-16_ohm_m2": 29.8}, "ground_state": {"method": "r²SCAN", "program": "dft", "energy_above_hull_meV_per_atom": 4, "magnetic_order": "none"}, "notes_on_the_results": {"notes": ["The plasma frequency is 3.48 eV at 19° from the normal to the bc plane, 3.34 along b and 2.62 at 19° from c, with a root mean square of 3.17. On their own k-mesh, these sums have 0.34 states per eV and atom at the Fermi level.", "The resistivity times λ is 18.2 × 10⁻¹⁶ Ω m² at 19° from the normal to the bc plane, 20.3 along b and 29.8 at 19° from c, with a harmonic mean of 21.8."]}, "run_times": {"this_property": ["r²SCAN single point with band energies (6 atoms, 504 k-points, bands at 253 k-points): 40 s on 4 vCPUs (AMD EPYC).", "r²SCAN single point with band energies, 10 runs (6 atoms, 504 k-points): from 10 s (bands at 884 k-points) to 21 s (bands at 1,206 k-points) on 16 vCPUs (AMD EPYC), summing to 2.5 min.", "BoltzTraP2, band interpolation and Boltzmann transport, 3 runs (6 atoms, 6 bands): from 4 s (253 irreducible k-points) to 13 s (1,768 irreducible k-points) on 4 vCPUs (Intel Xeon), summing to 23 s.", "BoltzTraP2, band interpolation and Boltzmann transport (6 atoms, 6 bands, 4,824 irreducible k-points): 58 s on 32 vCPUs (AMD EPYC).", "Together these used 75 vCPU-minutes."]}}